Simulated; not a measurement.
{"formula": "La7Br12Cl", "space_group": "R-3", "property": "electric field gradients and quadrupole couplings", "method": {"name": "r²SCAN+rVV10", "program": "dft", "known_error": "In our tests on 74 crystals, 83 quadrupole couplings of various elements lay typically 10% from the measured ones, and within 25% four times in five, though small ones can be far off."}, "notes": ["The gradients are for atoms at rest. Vzz is the tensor's principal value of largest size. A coupling is the size of eQVzz/h, for the isotope's tabulated quadrupole moment Q (Stone, IAEA, INDC(NDS)-0833, 2021). A site's number counts its element's sites in the structure's order."], "caution": "Some of these results are doubtful; see the notes after them.", "values": {"sites": {"La1": {"Vzz_1e21_V_per_m2": -3.7, "asymmetry": 0.0, "isotope": "139La", "quadrupole_coupling_size_MHz": 18.4, "highest_NQR_line_MHz": 3.95}, "La2": {"Vzz_1e21_V_per_m2": 2.42, "asymmetry": 0.94, "isotope": "139La", "quadrupole_coupling_size_MHz": 12.1, "highest_NQR_line_MHz": 2.34}, "Br1": {"Vzz_1e21_V_per_m2": -10.6, "asymmetry": 0.82, "isotope": "79Br", "quadrupole_coupling_size_MHz": 79.2, "highest_NQR_line_MHz": 43.8}, "Br2": {"Vzz_1e21_V_per_m2": 0.57, "asymmetry": 0.8, "isotope": "79Br", "quadrupole_coupling_size_MHz": 4.29, "highest_NQR_line_MHz": 2.36}, "Cl": {"Vzz_1e21_V_per_m2": -1.79, "asymmetry": 0.0, "Vzz_axis": "along c", "isotope": "35Cl", "quadrupole_coupling_size_MHz": 3.54, "highest_NQR_line_MHz": 1.77}}}, "structure": {"cell": {"a": 14.992, "c": 10.11}, "sites": [["La", "3a", 0, 0, 0], ["La", "18f", 0.0447, 0.1635, 0.3341], ["Br", "18f", 0.0236, 0.589, 0.1644], ["Br", "18f", 0.053, 0.1951, 0.8474], ["Cl", "3b", 0, 0, 0.5]], "relaxed_in": "r²SCAN+rVV10", "starting_structure": "a calculated one from the Open Quantum Materials Database"}, "ground_state": {"method": "r²SCAN+rVV10", "program": "dft", "energy_above_hull_meV_per_atom": 35, "magnetic_order": "none"}, "notes_on_the_results": {"notes": ["By Löwdin's projections, Cl's p orbital along the axis of Vzz holds 1.67 electrons, and the two across it 1.67 each on average. These counts move charge from anions to cations, so they compare only between sites with like neighbours, and to about 0.03 electron. In our tests an imbalance of under 0.2 electron followed the gradient poorly.", "Where the asymmetry is near 1, Vzz's sign and axis say little.", "The remaining notes are on the crystal's structure and ground state.", "In r²SCAN+rVV10, a gap as narrow as this crystal's is often half the real one, or less."]}, "run_times": {"this_property": ["r²SCAN+rVV10 single point with electric field gradients (20 atoms, 4×4×4 k-mesh): 13 s on 16 vCPUs (Intel Xeon).", "r²SCAN+rVV10 single point (20 atoms, 4×4×4 k-mesh): 11 s on 16 vCPUs (AMD EPYC).", "Together these used 6.4 vCPU-minutes."]}}